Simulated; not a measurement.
{"formula": "Fr2Zr(PO4)2", "space_group": "P-3m1", "property": "refractive index and optical absorption", "method": {"name": "r²SCAN by independent particles, moved to HSE06's gap, without excitons, local fields, phonons or spin–orbit coupling", "program": "dft", "known_error": "In our tests on 54 crystals with direct gaps over 1.2 eV, it missed the refractive index measured below the gap by 3% on average, while Abbe numbers were about a quarter too high, and absorption near the edge was often only half the measured."}, "notes": ["The remaining notes are on the crystal's structure and ground state.", "Nearly all the compounds of Fr from which the hull is built are copies of like elements' compounds, so a missing competing phase is likelier than usual.", "The gap in r²SCAN is typically 20 to 30% too narrow, by our tests."], "values": {"refractive_index_at_long_wavelengths": 1.65, "electronic_permittivity": 2.71, "refractive_index_at_589_nm": 1.67, "refractive_index_at_589_nm_by_polarisation": {"across c": 1.67, "along c": 1.65}, "birefringence_at_long_wavelengths": 0.019, "birefringence_at_589_nm": 0.021, "abbe_number": 52, "onset_of_direct_absorption_at_1_per_μm_eV": 6.11, "onset_above_band_gap_eV": 0.21, "onset_of_direct_absorption_at_10_per_μm_eV": 6.31, "direct_absorption_at_589_nm_per_μm": 0, "efficiency_of_an_ideal_solar_cell_0.5_μm_thick_by_direct_absorption_percent": 0.0}, "structure": {"cell": {"a": 5.478, "c": 9.646}, "sites": [["Fr", "2d", "1/3", "2/3", 0.342], ["Zr", "1a", 0, 0, 0], ["P", "2d", "1/3", "2/3", 0.8221], ["O", "2d", "1/3", "2/3", 0.6652], ["O", "6i", 0.1802, 0.8198, 0.877]], "relaxed_in": "r²SCAN", "starting_structure": "a guess, made by putting other elements into another crystal's structure, with its cell estimated from like compounds, by learned potentials and a fit to DFT's volumes"}, "ground_state": {"method": "r²SCAN", "program": "dft", "energy_above_hull_meV_per_atom": 0, "magnetic_order": "none"}, "notes_on_the_results": {"notes": ["Every transition is moved up by 1.14 eV, which makes the least direct gap 5.92 eV, as in HSE06. The band gap in HSE06 is 5.90 eV, and without phonons nothing is absorbed between the two.", "The transition across r²SCAN's least direct gap, at Γ, is forbidden or nearly so: its Kane energy 2|p|²/m is under 0.01 eV. The first transition at that point whose mean Kane energy is 1 eV or more lies 0.29 eV higher.", "The polarisations' onsets lie close together: their spread, from where one reaches 1 per μm to where all do, is 0.02 eV.", "Up to 13 eV, the mean ε₂, smoothed by 0.1 eV, has peaks of 2.5 at 6.9 eV, 1.5 at 8.6 eV, 2.1 at 10.8 eV and 2.7 at 11.9 eV.", "The onsets share the error of HSE06's gap. In our tests on crystals other than halides to which it gave 4 to 6 eV, HSE06 missed 14 measured band gaps by 0.4 eV on average, nearly always too narrow, and 28 edges of absorption by as much, either way.", "The remaining notes are on the crystal's structure and ground state.", "The crystal's relaxation began in space group P-3 with 13 atoms in the primitive cell, and ended within 0.03 Å of the higher symmetry of space group P-3m1."]}, "run_times": {"this_property": ["HSE06 single point with band energies (13 atoms, 32 k-points, bands at 1 k-point): 25 s on 16 vCPUs (Intel Xeon).", "r²SCAN single point with independent-particle optics, 2 runs (13 atoms, 75 k-points): 21 s (1 k-point for the optics, 35 empty bands) and 12 min (55 empty bands, k·p interpolation between the k-points) on 4 vCPUs (Intel Xeon).", "Together these used 57 vCPU-minutes."]}}